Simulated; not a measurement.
{"formula": "TaB2", "space_group": "P6/mmm", "property": "relaxed structure and ground state", "method": {"name": "rVV10", "program": "VASP 6.6.1", "in_general": "The crystal is relaxed with density functional theory in VASP, a plane-wave PAW code, using rVV10, a nonlocal van der Waals functional, with spin. DFT starts from a learned potential's guess (PET-MAD or PET-OMat) where that lies near the starting structure, and from the starting structure too where the guess goes far. A few collinear magnetic orders are tried wherever a moment survives, and the relaxation keeps the starting symmetry unless such an order lowers it. All this is at 0 K, for perfectly ordered crystals, without zero-point energy, spin–orbit coupling or a Hubbard U. VASP gives the energies, forces and stresses, and our own optimiser moves the atoms and the cell, with the stress corrected for the finite cutoff."}, "structure": {"cell": {"a": 3.103, "c": 3.352}, "sites": [["Ta", "1a", 0, 0, 0], ["B", "2d", "1/3", "2/3", 0.5]], "relaxed_in": "rVV10", "starting_structure": "a measured one from the Crystallography Open Database", "before_relaxation": {"space_group": "P6/mmm", "cell": {"a": 3.098, "c": 3.24}, "sites": [["Ta", "1a", 0, 0, 0], ["B", "2d", "1/3", "2/3", 0.5]]}}, "values": {"volume_Å3_per_atom": 9.32, "density_g_per_cm3": 12.04, "formation_energy_eV_per_atom": -0.57, "band_gap_eV": 0.0, "magnetic_order": "none"}, "measured": ["Measured at an unlisted temperature: a = 3.098 Å and c = 3.240 Å (Rieger et al., Monatshefte für Chemie - Chemical Monthly, 1965; COD 1510838). The relaxed volume is 3.8% larger."], "notes_on_the_results": {"notes": ["Relaxed TaB₂: space group P6/mmm, 3 atoms in the primitive cell, 9.32 Å³ per atom, 12.04 g/cm³", "Neighbours: Ta has 12 B at 2.45 Å and 8 Ta (6 at 3.10 and 2 at 3.35 Å). B has 3 B at 1.79 Å and 6 Ta at 2.45 Å.", "Formation energy: −0.570 eV per atom, from bcc Ta (space group Im-3m) and α-rhombohedral B (space group R-3m).", "Magnetism: no moments. No lower state came from starting with parallel spins.", "Band gap (rVV10): none, so it is a metal. The density of states at the Fermi level, averaged over about 0.1 eV, is 0.34 per eV per atom."]}, "run_times": {"this_calculation": ["VASP, rVV10 single point, 3 runs (3 atoms, light settings): from 12 s (10×10×10 k-mesh) to 19 s (6×6×6 k-mesh, spin-polarised) on 16 vCPUs (AMD EPYC), summing to 49 s.", "The learned potential PET-OMat, finite-difference Hessian to precondition DFT's relaxation, 2 runs (3 atoms): 8 to 9 s each on 4 vCPUs (AMD EPYC).", "VASP, rVV10 relaxation, 2 runs (3 atoms): 41 s (900 k-points, 4 steps) and 67 s (4,624 k-points, 3 steps) on 16 vCPUs (AMD EPYC).", "VASP, rVV10 single point with band energies (3 atoms, 2,028 k-points, bands at 317 k-points): 25 s on 16 vCPUs (AMD EPYC).", "Together these used 50 vCPU-minutes."]}}